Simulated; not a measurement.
{"molecule": "IrO2Br", "what": "The cross section and rate for the ionisation of bromodioxoiridium by electrons, with its polarisability, in the gas", "formula": "BrIrO2", "about": "Each species is calculated as one molecule in vacuum, in its lowest form found. Molecules are chosen to fill series, and some have never been made.", "series": ["The ions of MO2Br, in the gas", "The ions of IrO2X, in the gas", "The ions of IrOₙBr, in the gas", "The ions of IrO2Brₙ, in the gas"], "method": {"structure": "The lowest form found of the neutral, a singlet, from starts that the learned potential OrbMol-v2 proposed. It was relaxed in ωB97X-D3(BJ), in PySCF.", "cross_section": "The binary-encounter-Bethe (BEB) model of Kim and Rudd (Phys. Rev. A 50, 3954), a formula with no fitted constant, on the binding and kinetic energies of Hartree–Fock orbitals from PySCF 2.15.1. Those are in def2-TZVP. The level with the largest share (93%) of the orbital that ωB97X-D3(BJ)'s ion lacks is moved to ωB97M-V's vertical ionisation energy, as is any that lies above that, and the others keep Hartree–Fock's energies, which are often too deep. The rates depend strongly on those levels, so they're rougher than the peak. It's the total over all the ions that a collision gives, but leaves out excitation followed by autoionisation. Orbitals of like energies are listed together. Atoms beyond Ne have that basis uncontracted, and SBKJC core potentials, after Huo and Kim (Chem. Phys. Lett. 319, 576). Ionisation from those cores is left out.", "on_G₀W₀'s_levels": "The same sum, on ωB97X-D3(BJ)'s orbitals in that basis, with their binding energies from PySCF's G₀W₀ (density-fitted, by analytic continuation), and with no level moved. Each estimates a band of the photoelectron spectrum, without spin–orbit coupling, though beyond about 20 eV a real band often breaks up into satellites. Levels that DFT puts deeper than 40 eV only keep DFT's energies, and are marked so. A level's make-up is Löwdin's, in the free atoms' orbitals.", "dipole_and_polarisability": "ωB97M-V without its VV10 term, in PySCF, with all electrons in x2c-TZVPPall and diffuse functions. The polarisability is the electronic part alone, from the dipole in small static fields."}, "checks_against_measurements": ["On 1 measured peak cross section of a transition metal's compound, BEB on Hartree–Fock's levels is off by 0.30 Å² (2.0%), but that is too few to judge. BEB on G₀W₀'s levels is off by 9.7%.", "The rates, and the cross sections away from the peak, aren't checked.", "On 23 measured first photoelectron bands of transition metals' compounds (mostly closed shells), G₀W₀ is off by a mean of 0.25 eV (2.6%) and at most 0.7 eV, which passes the limit of 5% that was set beforehand. Their deeper levels aren't checked.", "On 16 measured polarisabilities (of hydrides, halides, three metallocenes and OsO4), ωB97M-V is off by a mean of 0.31 Å³ (3.6%), which passes the limit of 6% that was set beforehand, as do its trends. It had no case like this one, so this counts as unchecked."], "vertical_ionisation_energy_eV": {"ωB97M-V": 10.43, "PBE0-D3(BJ)": 10.22, "r²SCAN-D4": 9.97, "B2GP-PLYP-D3(BJ)": 10.08, "CCSD(T)": 10.2}, "Hartree–Fock_orbitals_[binding_eV,kinetic_eV,electrons]": [[11.4, 36.2, 2, "moved to the ionisation energy"], [12.3, 22.0, 2], [13.1, 46.6, 2], [13.8, 47.2, 2], [14.2, 42.2, 2], [15.0, 65.9, 2], [16.7, 53.8, 4], [17.9, 53.9, 2], [18.9, 58.9, 2], [19.9, 65.2, 2], [28.8, 14.5, 2], [35.6, 84.8, 2], [37.4, 78.2, 2], [71.7, 60.8, 4], [72.9, 59.8, 2], [119.8, 46.1, 2], [562.3, 794.7, 4]], "BEB_cross_section_Å²": {"12 eV": 0.177, "15 eV": 0.98, "20 eV": 2.99, "30 eV": 6.24, "50 eV": 9.15, "70 eV": 9.97, "100 eV": 10.0, "200 eV": 8.34, "500 eV": 5.11, "1000 eV": 3.16}, "its_peak": {"eV": 84, "Å²": 10.1}, "BEB_rate_coefficient_for_Maxwellian_electrons_m³_per_s": {"kT = 2 eV": {"value": 1.5e-16, "with_the_methods'_highest_and_lowest_ionisation_energies": [1.5e-16, 1.8e-16]}, "kT = 3 eV": {"value": 1.4e-15, "with_the_methods'_highest_and_lowest_ionisation_energies": [1.4e-15, 1.6e-15]}, "kT = 5 eV": {"value": 1.1e-14, "with_the_methods'_highest_and_lowest_ionisation_energies": [1.1e-14, 1.1e-14]}, "kT = 10 eV": {"value": 6.1e-14, "with_the_methods'_highest_and_lowest_ionisation_energies": [6.1e-14, 6.3e-14]}}, "on_G₀W₀'s_levels": {"G₀W₀_levels_[binding_eV,kinetic_eV,electrons,make-up]": [[10.2, 42.9, 2, "57% Br 4p, 29% Ir 5d"], [11.3, 49.8, 2, "59% Ir 5d, 20% Ir 6s"], [11.5, 24.1, 2, "89% Br 4p"], [12.5, 43.0, 2, "46% O 2p, 38% Br 4p"], [13.1, 42.8, 2, "52% O 2p, 42% Br 4p"], [13.2, 67.7, 2, "94% O 2p"], [14.1, 55.2, 2, "56% Ir 5d, 38% O 2p"], [14.8, 49.1, 2, "37% Ir 5d, 34% O 2p"], [16.0, 55.8, 2, "52% O 2p, 47% Ir 5d"], [16.6, 59.2, 2, "47% O 2p, 43% Ir 5d"], [17.0, 65.0, 2, "55% O 2p, 31% Ir 5d"], [24.8, 14.7, 2, "92% Br 4s"], [29.7, 86.3, 2, "90% O 2s"], [31.2, 79.2, 2, "74% O 2s"], [63.4, 61.1, 4, "100% Ir 5p", "DFT's"], [65.3, 60.0, 2, "96% Ir 5p", "DFT's"], [107.3, 46.9, 2, "98% Ir 5s", "DFT's"], [525.7, 793.9, 4, "100% O 1s", "DFT's"]], "BEB_cross_section_Å²": {"12 eV": 0.302, "15 eV": 1.57, "20 eV": 4.22, "30 eV": 7.91, "50 eV": 11.1, "70 eV": 11.9, "100 eV": 11.8, "200 eV": 9.69, "500 eV": 5.87, "1000 eV": 3.61}, "its_peak": {"eV": 80, "Å²": 12.0}, "BEB_rate_coefficient_for_Maxwellian_electrons_m³_per_s": {"kT = 2 eV": 2.3e-16, "kT = 3 eV": 2.1e-15, "kT = 5 eV": 1.5e-14, "kT = 10 eV": 7.9e-14}, "agreement": "Its first level, at 10.19 eV, is 3% below ωB97M-V's vertical ionisation energy without its spin–orbit shift. Its peak is 19% above that on Hartree–Fock's levels, and its rate at kT = 3 eV is 48% above theirs."}, "in_ωB97M-V": {"dipole_moment_D": 0.04, "mean_polarisability_Å³": 9.38}, "atoms_in_ωB97X-D3(BJ)_Å": "Ir 0.000 0.000 0.000; O 0.725 -1.479 0.244; O -1.508 0.703 0.077; Br 1.600 1.589 -0.654", "run_times": ["ωB97X-D3(BJ) relaxations of a neutral species, with its vibrations, and its single points in four functionals and with spin–orbit coupling, and its ions at that structure, its Hartree–Fock orbitals and its dipole in small fields, in PySCF (4 atoms): 1,300 s on 4 vCPUs (AMD EPYC).", "a repeat of a neutral's Hartree–Fock orbitals, in PySCF (4 atoms): 10 s on 16 vCPUs (AMD EPYC).", "ωB97X-D3(BJ) single points of a neutral and its cation, with the neutral's Hartree–Fock orbitals and G0W0 levels, in PySCF (4 atoms): 29 s on 4 vCPUs (AMD EPYC)."]}